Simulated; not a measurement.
{"material": "amorphous SiO₂/largely crystalline HfO₂ with an oxide layer of 75% Pm and 25% W", "family": "dipole layers between amorphous silica and largely crystalline hafnia", "design": {"dopant": "W", "codopant": "Pm", "share": 75}, "added_cations_1e14_per_cm2": {"Pm": 5.44, "W": 1.81}, "method": "Learned potentials made this structure. NEP89 quenched the two films, and PET-MAD relaxed them, and then, with every mass set to 25 u, melted the middle of the stack at 5000 K, held it at 3200 K for 4.5 ps, cooled it to 1400 K in 9 ps and then to 100 K, and relaxed it. r²SCAN in our DFT code at 500 eV (PAW, Γ point, dipole correction) then relaxed it for up to 12 steps, towards 0.12 eV/Å. Atoms tagged 0 stayed where the potentials put them, and those tagged 2 moved as one body. The undoped stacks' and crystalline oxides' values were calculated beforehand in our DFT code, with the same PAW files. A threshold shift is the vacuum step of a blank, which is the same stack with a layer of HfO₂, less this stack's. The learned potential is poor for open 4f shells, so it melted La in place of Pm, and only the DFT relaxation tells the two apart. There Pm is trivalent, with its 4f electrons held in the core, so their levels are left out of the gap.", "check_against_measurements": "This method missed its check: for six elements, differences between mean shifts were 0.32 V off, where 0.25 was allowed and predicting no change gives 0.44. That supports a large change's direction, and not its size. The other quantities are unchecked. No measured shift was compared for Pm. No measured shift was compared for W.", "limits": "There is no silicon channel, gate metal or fixed charge, and the layer was put at the interface by hand. The potentials have no explicit long-range electrostatics. PET-MAD's energies favour large dipoles more than r²SCAN's do, so it probably exaggerates differences between layers. The slab's free faces can set its gap. The melt's height is fixed by an assumed volume for each oxide, which the added thickness mostly repeats.", "note": "This is one small glass. Its step scatters from glass to glass by 0.6 to 1.2 V, depending on the layer, so only the mean of many is a prediction. A state's shares are as our DFT code divides it among the atoms, and another division would give other shares.", "caution": "Some of these results are doubtful; see the notes after them.", "zero_of_the_shifts": "The blank only adds HfO₂ to HfO₂, which should shift nothing, yet its vacuum step lies 0.26 ± 0.05 V from that of the stack with no layer, for an unknown cause. So the zero of these shifts is unsure by about that much, and those from the blank were mostly more negative than the measured ones.", "threshold_shift_of_all_cells_V": {"mean": -0.418, "standard_error": 0.075, "cells": 128, "mean_from_the_stack_with_no_layer": -0.153}, "r2SCAN": {"vacuum_step_hafnia_less_silica_eV": -1.78, "slab_gap_eV": 3.107, "highest_filled_state_shares": {"O": 0.94, "Si": 0.0, "Hf": 0.01, "Pm": 0.05, "W": 0.0}, "lowest_empty_state_shares": {"O": 0.4, "Si": 0.0, "Hf": 0.05, "Pm": 0.02, "W": 0.52}, "threshold_shift_V": 0.14, "largest_force_left_eV_per_angstrom": 1.272, "dopants": {"Pm": {"effective_coordination_number": 4.96, "oxygen_bond_angstrom": 2.337, "share_of_its_oxygens_on_Si": 0.38, "share_of_its_oxygens_on_Hf": 0.54}, "W": {"effective_coordination_number": 4.67, "oxygen_bond_angstrom": 1.845, "share_of_its_oxygens_on_Si": 0.1, "share_of_its_oxygens_on_Hf": 0.7}}, "Si_O_Si_bridges": 42, "oxygens_on_one_Si": 12, "O_O_bonds": 0}, "HSE06_on_that_structure": {"vacuum_step_hafnia_less_silica_eV": -1.918, "slab_gap_eV": 4.147}, "structure_from_the_learned_potentials": {"cell_angstrom": [10.5, 10.5, 30.0], "elements": "O O Si O Si O Si O O O O Si O Si O O Si O O O O O O Si O O O O Si O O O Si Si Si O O Si O O Si O Si O O Si Si O O Si O Si Si O Si Si O O O O O O O O O O O Si O O Si Si O O Hf Hf O O O Hf Hf O O O O Hf Hf O Hf O Hf Hf O O O O O O O Hf Hf O O O O O O O O O Hf Hf O O O Hf Hf O O Hf O Hf O O O O Hf O Hf Hf O Hf Hf O O O O O Hf O Hf O O O Pm O O O O O O O O O O O O W O Pm Pm Pm Pm O Pm O W", "tags": "00001100111011010101000000110000100001011011001110101111010001100100101011122122111212212221211121221111211112211212122221222111222112221212122111111111111111111111111", "positions_angstrom": [[2.664, 7.051, 7.716], [5.564, 3.476, 8.187], [6.219, 0.589, 7.217], [2.446, 10.055, 9.127], [5.655, 2.639, 11.659], [7.856, 10.193, 10.487], [6.163, 3.412, 6.687], [1.375, 8.033, 5.683], [7.8, 5.912, 12.647], [6.576, 6.852, 10.202], [8.809, 8.298, 12.082], [8.824, 4.387, 7.505], [9.488, 0.18, 12.566], [2.325, 5.444, 16.522], [7.292, 1.156, 8.329], [10.408, 6.159, 12.502], [5.41, 6.345, 6.193], [4.007, 7.051, 10.112], [6.736, 7.254, 5.884], [10.471, 9.68, 10.373], [0.376, 8.959, 7.935], [8.032, 5.595, 8.185], [9.531, 3.603, 8.745], [0.558, 3.048, 8.767], [3.46, 4.846, 8.766], [6.916, 9.828, 6.483], [6.252, 3.793, 12.662], [6.869, 2.207, 10.668], [0.179, 8.973, 6.336], [4.008, 6.889, 5.499], [3.392, 2.081, 8.787], [5.607, 4.732, 5.87], [0.04, 2.268, 11.403], [7.649, 8.38, 6.675], [3.836, 6.4, 8.643], [9.908, 4.815, 6.364], [5.872, 1.86, 6.22], [9.158, 9.686, 11.318], [5.21, 6.528, 7.792], [1.477, 7.686, 10.09], [5.149, 6.528, 15.617], [7.77, 8.082, 8.285], [5.324, 7.31, 11.1], [9.08, 6.553, 10.266], [9.162, 8.438, 6.037], [3.307, 0.58, 8.165], [7.855, 6.786, 9.231], [6.046, 5.618, 14.588], [10.073, 3.033, 12.7], [0.934, 4.253, 6.259], [2.102, 4.262, 17.617], [4.21, 3.451, 9.051], [7.852, 1.223, 9.891], [5.102, 6.102, 12.2], [1.112, 9.084, 9.368], [6.3, 5.345, 13.027], [0.987, 2.714, 5.637], [4.578, 3.397, 10.651], [1.383, 4.032, 7.788], [1.86, 5.415, 5.626], [4.829, 0.07, 7.913], [1.002, 3.1, 10.322], [9.38, 1.688, 10.365], [2.594, 0.757, 6.71], [7.766, 3.491, 6.705], [3.927, 5.675, 16.263], [0.278, 0.039, 5.83], [2.464, 6.873, 6.096], [5.23, 8.696, 11.823], [0.528, 1.597, 8.019], [9.019, 6.704, 11.889], [1.073, 1.298, 6.489], [0.245, 10.394, 14.724], [10.424, 5.316, 19.017], [8.836, 5.271, 20.357], [2.502, 8.746, 24.08], [1.032, 8.749, 22.687], [8.728, 0.522, 16.609], [9.002, 8.757, 22.479], [2.504, 1.744, 24.079], [8.656, 8.782, 20.333], [1.941, 1.492, 19.299], [10.154, 7.099, 20.832], [1.356, 10.497, 24.501], [7.53, 5.328, 18.77], [2.503, 5.242, 24.077], [10.42, 3.495, 22.964], [2.398, 3.717, 20.303], [7.756, 5.248, 24.064], [3.801, 6.995, 24.45], [5.166, 6.997, 22.974], [3.618, 1.928, 20.318], [3.8, 10.495, 24.455], [10.174, 3.419, 20.764], [9.97, 8.669, 18.65], [2.425, 6.757, 20.276], [9.003, 1.747, 22.482], [7.569, 10.494, 20.491], [1.035, 5.245, 22.681], [5.164, 10.496, 22.977], [3.706, 5.21, 20.42], [1.796, 6.845, 17.288], [4.409, 10.498, 20.64], [7.544, 1.835, 18.643], [3.748, 8.75, 22.494], [9.199, 6.514, 15.538], [10.144, 0.004, 20.752], [4.846, 2.109, 18.778], [7.086, 3.424, 16.98], [6.278, 8.748, 22.681], [5.167, 3.496, 22.974], [0.855, 3.412, 18.944], [1.407, 10.271, 16.987], [6.28, 1.745, 22.688], [7.624, 7.011, 20.594], [10.421, 6.997, 22.963], [3.61, 8.586, 20.388], [9.053, 7.0, 24.432], [6.61, 10.494, 24.499], [7.755, 8.748, 24.066], [9.006, 5.248, 22.479], [6.22, 6.925, 19.002], [1.356, 3.497, 24.501], [9.051, 10.499, 24.442], [3.752, 1.743, 22.493], [1.964, 9.052, 19.38], [0.67, 10.492, 18.711], [7.387, 8.574, 18.616], [7.758, 1.745, 24.07], [10.418, 10.499, 22.967], [3.8, 3.492, 24.45], [0.834, 7.154, 19.093], [8.733, 1.666, 20.404], [6.28, 5.248, 22.68], [6.611, 3.5, 24.495], [1.358, 6.994, 24.495], [4.947, 3.518, 20.878], [9.051, 3.498, 24.435], [8.868, 0.623, 14.467], [3.752, 5.242, 22.494], [6.301, 3.608, 18.99], [1.034, 1.748, 22.685], [6.612, 6.998, 24.494], [4.951, 6.995, 20.836], [3.188, 8.967, 16.627], [7.54, 9.749, 14.543], [8.522, 2.497, 15.082], [2.86, 0.134, 14.111], [1.537, 8.759, 12.702], [1.251, 1.171, 11.944], [7.644, 3.498, 20.527], [4.491, 7.81, 14.86], [4.63, 8.422, 18.693], [5.178, 1.414, 12.548], [6.165, 6.999, 16.817], [5.013, 10.242, 16.349], [9.954, 1.761, 18.66], [1.338, 10.408, 13.278], [1.596, 5.208, 15.104], [9.929, 4.668, 14.561], [2.047, 6.611, 11.836], [8.315, 8.177, 16.365], [5.294, 9.976, 13.785], [9.959, 3.532, 17.008], [5.966, 0.018, 18.381], [4.958, 5.21, 18.867], [8.571, 2.384, 17.013]]}, "structure_after_r2SCAN": {"cell_angstrom": [10.5, 10.5, 30.0], "elements": "O O Si O Si O Si O O O O Si O Si O O Si O O O O O O Si O O O O Si O O O Si Si Si O O Si O O Si O Si O O Si Si O O Si O Si Si O Si Si O O O O O O O O O O O Si O O Si Si O O Hf Hf O O O Hf Hf O O O O Hf Hf O Hf O Hf Hf O O O O O O O Hf Hf O O O O O O O O O Hf Hf O O O Hf Hf O O Hf O Hf O O O O Hf O Hf Hf O Hf Hf O O O O O Hf O Hf O O O Pm O O O O O O O O O O O O W O Pm Pm Pm Pm O Pm O W", "tags": "00001100111011010101000000110000100001011011001110101111010001100100101011122122111212212221211121221111211112211212122221222111222112221212122111111111111111111111111", "positions_angstrom": [[2.664, 7.051, 7.716], [5.564, 3.476, 8.187], [6.219, 0.589, 7.217], [2.446, 10.055, 9.127], [5.698, 2.777, 11.602], [7.841, 10.251, 10.593], [6.163, 3.412, 6.687], [1.375, 8.033, 5.683], [7.942, 5.936, 12.622], [6.629, 6.873, 10.212], [8.818, 8.325, 12.038], [8.824, 4.387, 7.505], [9.753, 0.178, 12.497], [2.33, 6.069, 16.112], [7.292, 1.156, 8.329], [10.465, 6.227, 12.46], [5.41, 6.345, 6.193], [4.027, 7.061, 10.1], [6.736, 7.254, 5.884], [10.433, 9.68, 10.285], [0.376, 8.959, 7.935], [8.032, 5.595, 8.185], [9.531, 3.603, 8.745], [0.558, 3.048, 8.767], [3.46, 4.846, 8.766], [6.916, 9.828, 6.483], [6.302, 3.897, 12.638], [6.953, 2.279, 10.686], [0.179, 8.973, 6.336], [4.008, 6.889, 5.499], [3.392, 2.081, 8.787], [5.607, 4.732, 5.87], [0.048, 2.149, 11.309], [7.649, 8.38, 6.675], [3.836, 6.4, 8.643], [9.908, 4.815, 6.364], [5.872, 1.86, 6.22], [9.206, 9.717, 11.311], [5.21, 6.528, 7.792], [1.532, 7.767, 10.235], [5.192, 6.902, 15.301], [7.77, 8.082, 8.285], [5.342, 7.386, 11.029], [9.148, 6.584, 10.189], [9.162, 8.438, 6.037], [3.307, 0.58, 8.165], [7.875, 6.79, 9.213], [6.188, 5.882, 14.503], [9.864, 2.722, 12.644], [0.934, 4.253, 6.259], [1.912, 4.82, 17.052], [4.21, 3.451, 9.051], [7.855, 1.228, 9.879], [5.196, 6.22, 12.178], [1.132, 9.061, 9.377], [6.398, 5.456, 12.962], [0.987, 2.714, 5.637], [4.63, 3.504, 10.616], [1.383, 4.032, 7.788], [1.86, 5.415, 5.626], [4.829, 0.07, 7.913], [0.96, 3.12, 10.329], [9.419, 1.625, 10.237], [2.594, 0.757, 6.71], [7.766, 3.491, 6.705], [3.952, 6.042, 15.898], [0.278, 0.039, 5.83], [2.464, 6.873, 6.096], [5.271, 8.817, 11.658], [0.528, 1.597, 8.019], [9.105, 6.761, 11.789], [1.073, 1.298, 6.489], [0.368, 11.359, 14.6], [10.415, 6.028, 18.64], [8.793, 5.952, 19.925], [2.433, 9.435, 23.656], [0.962, 9.438, 22.263], [8.704, 1.237, 16.129], [8.933, 9.446, 22.056], [2.435, 2.433, 23.656], [8.618, 9.475, 19.903], [1.846, 2.186, 18.9], [10.101, 7.814, 20.394], [1.287, 11.186, 24.077], [7.459, 5.992, 18.394], [2.434, 5.931, 23.654], [10.351, 4.184, 22.541], [2.348, 4.431, 19.799], [7.688, 5.937, 23.64], [3.732, 7.684, 24.026], [5.097, 7.686, 22.551], [3.528, 2.624, 19.892], [3.731, 11.184, 24.031], [10.11, 4.089, 20.333], [9.89, 9.39, 18.171], [2.376, 7.421, 19.802], [8.934, 2.436, 22.058], [7.48, 11.158, 20.119], [0.966, 5.934, 22.258], [5.095, 11.185, 22.553], [3.648, 5.903, 20.008], [1.952, 7.475, 16.944], [4.341, 11.183, 20.194], [7.445, 2.411, 18.244], [3.679, 9.439, 22.07], [9.14, 7.48, 15.422], [10.06, 0.695, 20.325], [4.754, 2.76, 18.364], [6.933, 4.046, 16.632], [6.209, 9.437, 22.257], [5.098, 4.185, 22.55], [0.759, 4.072, 18.51], [1.743, 10.692, 16.753], [6.211, 2.434, 22.264], [7.579, 7.703, 20.178], [10.352, 7.686, 22.539], [3.496, 9.261, 20.001], [8.984, 7.689, 24.009], [6.541, 11.184, 24.075], [7.686, 9.437, 23.642], [8.937, 5.938, 22.056], [6.173, 7.594, 18.62], [1.287, 4.186, 24.077], [8.982, 11.188, 24.019], [3.683, 2.432, 22.07], [1.729, 9.747, 19.31], [0.679, 11.133, 18.254], [7.28, 9.305, 18.226], [7.689, 2.434, 23.646], [10.349, 11.188, 22.543], [3.731, 4.181, 24.026], [0.778, 7.873, 18.639], [8.675, 2.309, 19.971], [6.211, 5.937, 22.256], [6.542, 4.189, 24.072], [1.29, 7.683, 24.072], [4.878, 4.193, 20.461], [8.982, 4.187, 24.012], [8.99, 1.464, 13.983], [3.683, 5.932, 22.07], [6.218, 4.26, 18.598], [0.965, 2.437, 22.261], [6.543, 7.688, 24.07], [4.891, 7.683, 20.427], [3.457, 9.4, 16.189], [7.606, 10.539, 14.034], [8.516, 3.33, 14.777], [2.986, 0.205, 13.992], [1.284, 8.874, 13.048], [1.415, 1.212, 11.792], [7.596, 4.147, 20.095], [4.502, 8.101, 14.438], [4.512, 9.114, 18.305], [5.078, 1.594, 12.433], [6.086, 7.618, 16.473], [5.406, 10.524, 16.007], [9.885, 2.386, 18.19], [1.372, 10.639, 13.275], [1.585, 6.06, 14.664], [9.766, 5.61, 14.671], [2.08, 6.97, 12.209], [7.984, 9.191, 15.991], [5.418, 10.213, 13.46], [9.741, 4.344, 16.785], [5.832, 0.673, 18.158], [4.903, 5.89, 18.469], [8.463, 3.053, 16.638]]}, "notes_on_the_results": {"known_limit": "Where our DFT code holds a lanthanide's 4f shell in the core, it uses pslibrary's PAW files with an added f projector. That projector was set by agreement with VASP, so a repeat in VASP isn't wholly independent. "}, "run_times": ["melt and quench of 2 cells with the learned potential PET-MAD, 64 runs (167 atoms): 3,200 to 5,192 s each on 4 vCPUs (AMD EPYC, Intel Xeon).", "r²SCAN relaxation in our DFT code, 128 runs (167 atoms): 168 to 844 s each on 16 vCPUs (AMD EPYC, Intel Xeon).", "HSE06 single point in our DFT code, 4 runs (167 atoms): 476 to 1,114 s each on 16 vCPUs (AMD EPYC, Intel Xeon)."]}